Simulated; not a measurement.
{"formula": "NaTiP2O7", "space_group": "P2_1/c", "property": "Bader charges", "method": {"name": "r²SCAN+U (U = 1.4 eV on Ti), with Bader's analysis of the density", "program": "our DFT code", "known_error": "In our tests on over 100 crystals, our DFT code's and VASP's mean charges of an element differed by 0.01 e in the median, and by about 0.3 e at most, in perchlorates, where our DFT code's match a calculation with all the electrons."}, "notes": ["Sites are numbered by element in the order of the structure's list, and are given only where an element's atoms differ by 0.05 e or more.", "A Bader charge is not an oxidation state: in a salt it's usually smaller, and in an alloy it also counts how the atoms share the space.", "Our own script averages the atoms' charges, and gives any maximum of the density on a bond between two like atoms of a non-metal or metalloid to those atoms.", "The remaining notes are on the crystal's structure and ground state.", "r²SCAN+U can choose the wrong magnetic order, or give one to a crystal that really has none.", "A U can give moments to a compound with one d electron that really has none, as it does the metal SrVO₃, and VO₂, whose ions really pair."], "caution": "The crystal's structure or ground state is in some doubt; see the notes after the results.", "values": {"mean_charges_e": {"Na": 0.91, "Ti": 2.18, "P": 3.89, "O": -1.55}, "charges_of_unlike_sites_e": {"O1": -1.53, "O2": -1.55, "O3": -1.54, "O4": -1.53, "O5": -1.54, "O6": -1.62, "O7": -1.54}, "mean_basin_volumes_Å3": {"Na": 9.2, "Ti": 8.1, "P": 2.8, "O": 15.8}}, "structure": {"cell": {"a": 7.408, "b": 7.916, "c": 9.787, "beta": 111.8}, "sites": [["Na", "4e", 0.2158, 0.0216, 0.2108], ["Ti", "4e", 0.2392, 0.0082, 0.7508], ["P", "4e", 0.1729, 0.713, 0.9552], ["P", "4e", 0.4273, 0.2447, 0.0433], ["O", "4e", 0.036, 0.5836, 0.8552], ["O", "4e", 0.1284, 0.607, 0.3969], ["O", "4e", 0.1953, 0.704, 0.1154], ["O", "4e", 0.3172, 0.2171, 0.8796], ["O", "4e", 0.3218, 0.1356, 0.6059], ["O", "4e", 0.3742, 0.6578, 0.939], ["O", "4e", 0.4845, 0.0816, 0.132]], "relaxed_in": "r²SCAN+U (U = 1.4 eV on Ti)", "starting_structure": "a calculated one from the Materials Project"}, "ground_state": {"method": "r²SCAN+U", "program": "our DFT code", "energy_above_hull_meV_per_atom": 0, "magnetic_order": "ferromagnetic", "kind_of_order_is_decided_in_this_method": false}, "notes_on_the_results": {"notes": ["The remaining notes are on the crystal's structure and ground state.", "The magnetic order is undecided, since the lowest states are too close to rank with confidence.", "The gap depends on the order: in r²SCAN+U and on the same k-points, another state, with opposed spins and no net moment, has a gap that is 0.12 eV wider."]}, "run_times": {"this_property": ["Our DFT code, r²SCAN+U single point with Bader charges (44 atoms, 72 k-points, spin-polarised): 2.1 min on 16 vCPUs (AMD EPYC)."]}}